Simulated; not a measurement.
{"material": "amorphous SiO₂/largely crystalline HfO₂ with an oxide layer of 50% Y and 50% Zr", "family": "dipole layers between amorphous silica and largely crystalline hafnia", "design": {"dopant": "Y", "codopant": "Zr", "share": 50}, "added_cations_1e14_per_cm2": {"Y": 3.63, "Zr": 3.63}, "method": "Learned potentials made this structure. NEP89 quenched the two films, and PET-MAD relaxed them, and then, with every mass set to 25 u, melted the middle of the stack at 5000 K, held it at 3200 K for 4.5 ps, cooled it to 1400 K in 9 ps and then to 100 K, and relaxed it. r²SCAN at 500 eV (PAW, Γ point, dipole correction) then relaxed it for up to 12 steps, towards 0.12 eV/Å. Atoms tagged 0 stayed where the potentials put them, and those tagged 2 moved as one body. The undoped stacks' and crystalline oxides' values were calculated beforehand in the DFT code, with the same PAW files. A threshold shift is the vacuum step of a blank, which is the same stack with a layer of HfO₂, less this stack's.", "check_against_measurements": "This method missed its check: for six elements, differences between mean shifts were 0.32 V off, where 0.25 was allowed and predicting no change gives 0.44. That supports a large change's direction, and not its size. The other quantities are unchecked. Measured with Y alone, in other stacks: −0.14 V for 0.1 nm of its oxide, and −0.22 V for 0.7 nm (Zheng et al., IEEE Transactions on Electron Devices, 2022). No measured shift was compared for Zr.", "limits": "There is no silicon channel, gate metal or fixed charge, and the layer was put at the interface by hand. The potentials have no explicit long-range electrostatics. PET-MAD's energies favour large dipoles more than r²SCAN's do, so it probably exaggerates differences between layers. The slab's free faces can set its gap. The melt's height is fixed by an assumed volume for each oxide, which the added thickness mostly repeats.", "note": "This is one small glass. Its step scatters from glass to glass by 0.6 to 1.2 V, depending on the layer, so only the mean of many is a prediction. A state's shares are as the DFT code divides it among the atoms, and another division would give other shares.", "zero_of_the_shifts": "The blank only adds HfO₂ to HfO₂, which should shift nothing, yet its vacuum step lies 0.26 ± 0.05 V from that of the stack with no layer, for an unknown cause. So the zero of these shifts is unsure by about that much, and those from the blank were mostly more negative than the measured ones.", "threshold_shift_of_all_cells_V": {"mean": -0.286, "standard_error": 0.068, "cells": 128, "mean_from_the_stack_with_no_layer": -0.021}, "r2SCAN": {"vacuum_step_hafnia_less_silica_eV": -1.63, "slab_gap_eV": 4.15, "highest_filled_state_shares": {"O": 0.93, "Si": 0.0, "Hf": 0.02, "Zr": 0.04, "Y": 0.01}, "lowest_empty_state_shares": {"O": 0.39, "Si": 0.0, "Hf": 0.61, "Zr": 0.0, "Y": 0.0}, "threshold_shift_V": 0.081, "largest_force_left_eV_per_angstrom": 0.076, "dopants": {"Y": {"effective_coordination_number": 5.44, "oxygen_bond_angstrom": 2.256, "share_of_its_oxygens_on_Si": 0.4, "share_of_its_oxygens_on_Hf": 0.5}, "Zr": {"effective_coordination_number": 5.1, "oxygen_bond_angstrom": 2.076, "share_of_its_oxygens_on_Si": 0.15, "share_of_its_oxygens_on_Hf": 0.7}}, "Si_O_Si_bridges": 43, "oxygens_on_one_Si": 10, "O_O_bonds": 0}, "structure_from_the_learned_potentials": {"cell_angstrom": [10.5, 10.5, 29.0], "elements": "O O Si O O O O O O O Si O O O Si Si O O Si Si O O Si Si O O Si O Si Si O Si Si Si Si Si O Si Si O Si O Si O O O O O Si O O O O O O Si O O O O O O O Si O O Si O O O O O Hf O O Hf O O O O O Hf Hf Hf O Hf O O O O Hf O O O Hf O O Hf Hf O O O O O O O Hf O O O Hf Hf Hf O O O O O O O O Hf O O O Hf Hf Hf O Hf O Hf O O Hf O O O O Hf Hf Hf O O O O O O O Zr O O Zr O O Y O Zr O Y Zr O Y O O Y", "tags": "0101110100101101000010010111110001110000000001010000111101111101111110002112122122111122222122111122112112122111211221212211211212222112112212211111111111111111111111", "positions_angstrom": [[8.918, 8.432, 8.246], [2.207, 8.153, 11.416], [9.775, 1.052, 7.012], [7.997, 10.218, 9.931], [0.119, 9.753, 10.077], [3.991, 9.66, 12.514], [4.837, 8.443, 7.844], [2.168, 7.263, 13.974], [6.283, 1.078, 8.46], [0.777, 1.049, 6.425], [8.968, 7.493, 12.418], [5.702, 6.305, 5.415], [2.088, 0.387, 11.239], [4.99, 6.718, 9.858], [7.134, 6.383, 6.288], [1.598, 7.11, 12.472], [3.78, 4.45, 5.16], [2.109, 9.531, 5.3], [1.842, 8.138, 6.141], [5.511, 2.351, 7.814], [8.095, 8.396, 13.45], [2.535, 3.349, 7.114], [4.111, 5.93, 5.811], [8.02, 3.948, 10.297], [6.579, 3.515, 7.591], [1.871, 5.63, 11.888], [0.567, 0.898, 9.852], [4.384, 4.859, 11.562], [2.256, 7.512, 15.552], [9.15, 9.09, 9.735], [4.159, 5.885, 7.435], [8.142, 3.76, 7.313], [2.794, 3.078, 8.683], [1.636, 1.732, 12.1], [2.826, 4.515, 11.219], [8.996, 4.446, 13.043], [8.94, 2.442, 6.713], [2.239, 0.499, 5.998], [9.228, 8.556, 6.655], [8.087, 7.658, 5.886], [5.133, 6.892, 8.278], [8.111, 5.044, 6.288], [3.501, 2.99, 5.849], [4.367, 2.756, 8.883], [4.866, 2.257, 6.34], [0.213, 1.764, 11.241], [2.849, 6.98, 5.492], [6.801, 4.954, 10.675], [3.508, 9.333, 8.173], [3.264, 0.193, 7.279], [6.653, 6.576, 7.83], [2.259, 8.384, 7.71], [8.763, 7.937, 10.859], [10.35, 4.286, 13.844], [2.544, 3.037, 11.798], [3.021, 9.542, 11.276], [0.204, 7.961, 6.198], [2.522, 4.381, 9.618], [7.42, 2.409, 10.468], [5.916, 7.006, 12.312], [5.986, 0.532, 11.234], [8.44, 6.031, 13.024], [8.663, 4.085, 8.824], [6.909, 0.889, 9.968], [3.594, 9.596, 9.748], [9.137, 4.128, 11.442], [5.564, 5.935, 11.175], [1.795, 1.828, 9.138], [1.867, 1.469, 13.659], [9.102, 10.183, 6.403], [2.8, 1.732, 5.067], [9.939, 0.973, 8.632], [10.35, 7.974, 23.506], [5.09, 10.257, 20.32], [5.426, 2.778, 19.521], [6.85, 2.726, 23.509], [1.566, 4.976, 20.177], [1.603, 4.019, 23.88], [3.35, 1.251, 22.119], [1.742, 7.915, 19.749], [10.348, 9.226, 21.923], [3.35, 2.725, 23.507], [5.0, 1.525, 17.961], [10.469, 9.225, 19.732], [5.784, 8.709, 15.133], [8.431, 6.568, 17.822], [8.6, 1.58, 23.933], [3.35, 6.502, 22.121], [6.851, 6.501, 22.12], [8.598, 9.269, 23.881], [8.6, 5.389, 22.408], [6.076, 10.012, 17.839], [10.351, 6.503, 22.117], [1.599, 1.578, 23.931], [4.309, 9.023, 16.728], [10.295, 5.088, 18.138], [3.423, 10.45, 18.178], [10.097, 3.926, 19.817], [3.35, 7.975, 23.508], [5.1, 1.579, 23.932], [1.632, 10.441, 20.25], [3.121, 5.241, 18.118], [10.349, 1.252, 22.12], [8.383, 2.763, 19.468], [4.302, 8.079, 18.526], [5.101, 6.829, 23.933], [4.102, 5.032, 16.264], [6.849, 9.224, 21.924], [10.349, 3.976, 21.926], [5.881, 5.497, 15.361], [6.792, 9.269, 19.668], [9.011, 1.525, 17.805], [6.851, 7.974, 23.508], [10.056, 7.586, 18.624], [7.12, 4.946, 17.968], [5.096, 4.02, 23.881], [8.596, 4.021, 23.883], [0.006, 10.451, 18.19], [6.85, 1.252, 22.121], [2.702, 4.195, 15.227], [8.602, 6.828, 23.933], [5.1, 0.138, 22.408], [8.572, 10.137, 20.098], [3.103, 2.357, 18.889], [3.35, 3.975, 21.923], [3.553, 4.068, 19.757], [6.863, 4.158, 19.769], [1.599, 0.139, 22.405], [5.119, 5.223, 20.311], [5.1, 5.389, 22.408], [5.099, 9.269, 23.881], [8.598, 0.14, 22.408], [6.85, 3.974, 21.925], [1.264, 6.532, 16.417], [3.353, 9.214, 19.817], [1.598, 9.27, 23.879], [1.67, 2.103, 16.392], [8.605, 5.24, 20.319], [3.35, 9.224, 21.923], [10.35, 2.725, 23.509], [1.344, 6.374, 18.51], [1.599, 5.389, 22.408], [1.599, 6.829, 23.933], [9.273, 2.951, 16.527], [7.282, 7.502, 19.21], [6.802, 0.563, 14.003], [0.293, 2.374, 18.842], [7.761, 3.597, 13.695], [4.488, 0.626, 16.016], [7.02, 10.347, 15.876], [2.347, 9.034, 16.094], [4.802, 3.216, 16.791], [3.288, 2.088, 14.981], [6.956, 1.757, 17.179], [8.553, 5.663, 15.856], [6.02, 9.265, 12.783], [0.041, 7.444, 12.654], [1.689, 1.129, 18.072], [7.773, 7.97, 16.529], [7.216, 3.754, 15.998], [7.253, 6.937, 14.885], [4.774, 2.79, 13.975], [6.305, 2.229, 12.723], [3.779, 7.063, 16.006], [8.811, 0.131, 16.361], [0.461, 4.201, 15.853]]}, "structure_after_r2SCAN": {"cell_angstrom": [10.5, 10.5, 29.0], "elements": "O O Si O O O O O O O Si O O O Si Si O O Si Si O O Si Si O O Si O Si Si O Si Si Si Si Si O Si Si O Si O Si O O O O O Si O O O O O O Si O O O O O O O Si O O Si O O O O O Hf O O Hf O O O O O Hf Hf Hf O Hf O O O O Hf O O O Hf O O Hf Hf O O O O O O O Hf O O O Hf Hf Hf O O O O O O O O Hf O O O Hf Hf Hf O Hf O Hf O O Hf O O O O Hf Hf Hf O O O O O O O Zr O O Zr O O Y O Zr O Y Zr O Y O O Y", "tags": "0101110100101101000010010111110001110000000001010000111101111101111110002112122122111122222122111122112112122111211221212211211212222112112212211111111111111111111111", "positions_angstrom": [[8.918, 8.432, 8.246], [2.168, 8.206, 11.334], [9.775, 1.052, 7.012], [8.024, 10.185, 9.938], [0.156, 9.734, 10.027], [3.92, 9.725, 12.489], [4.837, 8.443, 7.844], [2.271, 7.135, 13.796], [6.283, 1.078, 8.46], [0.777, 1.049, 6.425], [8.995, 7.524, 12.38], [5.702, 6.305, 5.415], [2.033, 0.45, 11.166], [5.023, 6.721, 9.869], [7.134, 6.383, 6.288], [1.55, 7.147, 12.363], [3.78, 4.45, 5.16], [2.109, 9.531, 5.3], [1.842, 8.138, 6.141], [5.511, 2.351, 7.814], [8.037, 8.385, 13.353], [2.535, 3.349, 7.114], [4.111, 5.93, 5.811], [7.986, 3.906, 10.269], [6.579, 3.515, 7.591], [1.662, 5.692, 11.69], [0.577, 0.891, 9.828], [4.219, 4.927, 11.566], [2.263, 7.339, 15.378], [9.189, 9.078, 9.715], [4.159, 5.885, 7.435], [8.142, 3.76, 7.313], [2.794, 3.078, 8.683], [1.503, 1.767, 12.058], [2.683, 4.558, 11.172], [9.021, 4.423, 12.935], [8.94, 2.442, 6.713], [2.239, 0.499, 5.998], [9.228, 8.556, 6.655], [8.087, 7.658, 5.886], [5.133, 6.892, 8.278], [8.111, 5.044, 6.288], [3.501, 2.99, 5.849], [4.367, 2.756, 8.883], [4.866, 2.257, 6.34], [0.103, 1.746, 11.188], [2.849, 6.98, 5.492], [6.687, 4.806, 10.685], [3.508, 9.333, 8.173], [3.264, 0.193, 7.279], [6.653, 6.576, 7.83], [2.259, 8.384, 7.71], [8.825, 7.896, 10.81], [10.388, 4.206, 13.687], [2.358, 3.11, 11.797], [2.966, 9.605, 11.238], [0.204, 7.961, 6.198], [2.492, 4.398, 9.567], [7.466, 2.342, 10.442], [5.933, 6.874, 12.345], [5.954, 0.471, 11.145], [8.502, 6.025, 12.92], [8.663, 4.085, 8.824], [6.93, 0.844, 9.93], [3.594, 9.635, 9.737], [9.146, 4.15, 11.34], [5.502, 5.856, 11.174], [1.789, 1.844, 9.123], [1.723, 1.406, 13.586], [9.102, 10.183, 6.403], [2.8, 1.732, 5.067], [9.939, 0.973, 8.632], [10.361, 7.742, 23.237], [5.102, 10.067, 20.064], [5.447, 2.596, 19.232], [6.86, 2.494, 23.239], [1.567, 4.769, 19.928], [1.614, 3.787, 23.611], [3.361, 1.018, 21.85], [1.757, 7.712, 19.456], [10.359, 8.993, 21.653], [3.361, 2.492, 23.237], [5.03, 1.31, 17.694], [10.476, 9.004, 19.46], [5.732, 8.518, 14.902], [8.423, 6.41, 17.531], [8.611, 1.348, 23.664], [3.361, 6.269, 21.852], [6.862, 6.268, 21.851], [8.609, 9.037, 23.611], [8.611, 5.156, 22.138], [6.103, 9.803, 17.574], [10.362, 6.271, 21.848], [1.61, 1.346, 23.662], [4.334, 8.839, 16.505], [10.304, 4.866, 17.875], [3.456, 10.225, 17.95], [10.102, 3.712, 19.552], [3.361, 7.742, 23.238], [5.11, 1.346, 23.663], [1.642, 10.226, 19.988], [3.114, 5.007, 17.875], [10.36, 1.02, 21.851], [8.39, 2.578, 19.185], [4.4, 7.887, 18.318], [5.111, 6.596, 23.663], [4.101, 4.832, 16.029], [6.86, 8.992, 21.655], [10.36, 3.743, 21.657], [5.844, 5.298, 15.117], [6.795, 9.062, 19.41], [9.052, 1.329, 17.533], [6.862, 7.741, 23.238], [10.063, 7.364, 18.362], [7.108, 4.784, 17.719], [5.106, 3.787, 23.612], [8.607, 3.788, 23.613], [0.03, 10.22, 17.936], [6.861, 1.019, 21.851], [2.707, 4.003, 15.007], [8.613, 6.596, 23.664], [5.111, -0.094, 22.138], [8.581, 9.922, 19.828], [3.136, 2.129, 18.648], [3.36, 3.742, 21.653], [3.572, 3.843, 19.497], [6.878, 3.969, 19.504], [1.609, -0.093, 22.136], [5.126, 5.011, 20.05], [5.11, 5.157, 22.139], [5.11, 9.036, 23.612], [8.609, -0.092, 22.138], [6.86, 3.741, 21.655], [1.26, 6.336, 16.189], [3.378, 8.992, 19.563], [1.609, 9.037, 23.609], [1.692, 1.929, 16.226], [8.621, 5.03, 20.062], [3.361, 8.991, 21.654], [10.361, 2.492, 23.239], [1.345, 6.149, 18.27], [1.61, 5.157, 22.139], [1.609, 6.596, 23.663], [9.275, 2.786, 16.289], [7.299, 7.308, 18.95], [6.79, 0.415, 13.88], [0.302, 2.15, 18.602], [7.775, 3.564, 13.547], [4.432, 0.444, 15.799], [7.151, 10.054, 15.674], [2.34, 8.852, 15.927], [4.827, 3.014, 16.533], [3.289, 1.904, 14.787], [7.0, 1.512, 16.931], [8.483, 5.527, 15.616], [5.946, 9.191, 12.652], [0.048, 7.592, 12.722], [1.715, 0.895, 17.86], [7.74, 7.848, 16.266], [7.226, 3.583, 15.808], [7.144, 6.765, 14.615], [4.717, 2.629, 13.715], [6.366, 2.104, 12.637], [3.772, 6.872, 15.853], [8.938, -0.026, 16.057], [0.511, 3.976, 15.673]]}, "run_times": ["melt and quench of 2 cells with the learned potential PET-MAD, 64 runs (166 atoms): 2,063 to 6,118 s each on 4 vCPUs (AMD EPYC, Intel Xeon).", "r²SCAN relaxation, 128 runs (166 atoms): 125 to 1,102 s each on 16 vCPUs (AMD EPYC, Intel Xeon).", "HSE06 single point, 4 runs (166 atoms): 423 to 1,475 s each on 16 vCPUs (AMD EPYC, Intel Xeon)."]}